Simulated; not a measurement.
{"reaction": "Ru(hfac)2(CO)2 + NH3 → Ru(NH2)(hfac)(CO)2 + Hhfac", "what": "Exchange of hfac in dicarbonylbis(hexafluoroacetylacetonato)ruthenium with NH3, in the gas", "ligands": {"hfac": "hexafluoroacetylacetonato", "CO": "carbonyl", "NH2": "amido"}, "about": "Each species is calculated as one uncharged molecule in vacuum, in its lowest form found, whatever its form in a real solid, liquid or vapour. Molecules are chosen to fill series, and some have never been made.", "series": ["Exchange of X in Ru(CO)2X2 with NH3, in the gas"], "method": {"program": "The DFT code, in Gaussian basis sets, with all electrons and scalar relativity (X2C).", "structures": "Shapes, conformers and spins were searched with the learned potential OrbMol-v2. The lowest few of each spin were then relaxed in PBE0-D3(BJ), which also gave the harmonic vibrations. That used x2c-TZVPPall on C and H, and the energies' basis on other atoms.", "energies": "Single points on those structures, each with a search for lower electronic states, in x2c-TZVPPall (quadruple zeta from K on) with added diffuse functions, and with no counterpoise correction. Open shells are unrestricted, and so is a singlet where that lowers it. Each species has the spin that is lowest in ωB97M-V, which is the main method. ωB97M(2) is a double hybrid. Its second-order term can fail badly for a partly filled d shell, above all in the first row.", "thermal_terms": "An ideal gas at 1 bar, of rigid rotors with PBE0-D3(BJ)'s unscaled harmonic vibrations. The entropy of modes under about 100 cm⁻¹ is damped by Grimme's formula. Only one conformer counts, so entropies and free energies of floppy molecules are rough. All the methods share these terms, and the spin–orbit shift.", "charges_and_bond_orders": "Intrinsic charges and spin populations come from the DFT code's own form of intrinsic atomic orbitals, and bond orders are Wiberg–Mayer indices in similar orbitals.", "spin_orbit_coupling": "Its shift is that of self-consistent two-component PBE0, in a triple-zeta basis with spin–orbit core potentials on heavy atoms. A light degenerate radical has its first-order lowering instead, and a free F, Cl or Br atom has its hydride's shift plus that lowering (an atom's from the DFT code's built-in PBE atom)."}, "check_against_measurements": "This reaction counts as unchecked, as the check had too few cases like it. On 30 measured exchange enthalpies (nearly all the mean, per ligand, of replacing all of a centre's halides, methyls or hydrides with HF or water), ωB97M-V is off by a mean of 5 kJ/mol (11%), and passes the marks that were set beforehand.", "check_of_the_search": "Of 139 random reactions that were searched again, with 2.5 times the effort and other random starts, 0 of 263 species and 2 of 32 saddles came out over 4 kJ/mol lower. The largest fall in a barrier was 41 kJ/mol (13%). The reaction enthalpies moved by a mean of 0.1 kJ/mol (0.04%). That leaves out 1 whose repeat hadn't ended.", "products_less_reactants": {"enthalpy_at_298_K_kJ_per_mol": {"ωB97M-V": 159.4, "PBE0-D3(BJ)": 136.3, "r²SCAN-D4": 145.1, "ωB97M(2)": 158.7}, "agreement": "The 4 values agree on its sign. They span 23 kJ/mol, or 15% of ωB97M-V's.", "its_parts_kJ_per_mol": {"ωB97M-V electronic energy": 160.4, "spin–orbit shift": 0.0, "PBE0-D3(BJ) zero-point energy": 3.6, "heating to 298 K": -4.6}, "PBE0-D3(BJ)_entropy_at_298_K_J_per_mol_K": 68, "ωB97M-V_Gibbs_energy_at_1_bar_kJ_per_mol": {"298 K": 139, "500 K": 124, "700 K": 108}, "D3(BJ)_dispersion's_part_of_PBE0's_value_kJ_per_mol": 10.7}, "barrier": {"path": "One step, in the reactant's spin, in which one molecule of the co-reactant binds to the centre, and passes a hydrogen to the leaving ligand's donor atom. No other mechanism was searched, and one may be faster. Any complex of the two reactants isn't calculated here. Where a Lewis acid meets a base such as NH3 or H2O, the barrier from their complex can be higher by 100 kJ/mol or more.", "no_result": "In 32 tries the learned potential OrbMol-v2 found no saddle point that joins these reactants and products. That doesn't show that there is none."}, "species": [{"species": "Ru(hfac)2(CO)2", "name": "dicarbonylbis(hexafluoroacetylacetonato)ruthenium", "formula": "C12H2F12O6Ru", "spin": "singlet", "spins_tried": ["singlet", "triplet", "quintet"], "starts_relaxed": {"by the learned potential": 46, "by DFT, until clearly higher": 8}, "in_PBE0-D3(BJ)": {"bonds_to_the_centre": [{"ligand": "hfac", "count": 2, "binds": "by 2 of its 2 possible donor atoms", "distances_Å": {"Ru–O": [2.042, 2.065]}, "sum_of_those_bonds'_orders": 0.71, "ligand's_intrinsic_charge_e": -0.5}, {"ligand": "CO", "count": 2, "distances_Å": {"Ru–C": 1.873}, "bond_order": 1.02, "relaxed_force_constant_N_per_m": 298, "ligand's_intrinsic_charge_e": 0.05}], "angles_degrees": {"C–Ru–C": [90], "C–Ru–O": [91, 93, 94, 176], "O–Ru–O": [83, 85, 91, 174]}, "centre's_charge_e": {"intrinsic": 0.91, "Bader": 1.38}, "dipole_moment_D": 0.66, "highest_filled_level_eV": -7.79, "orbital_gap_eV": 4.72, "zero_point_energy_kJ_per_mol": 405.6, "entropy_at_298_K_J_per_mol_K": 782, "strongest_harmonic_infrared_bands_[cm⁻¹,km/mol]": [[1203, 826], [1245, 943], [1284, 822], [2132, 748], [2186, 738]], "atoms_Å": "Ru 0.000 0.000 0.000; F 0.832 -3.707 2.801; C 1.061 -2.506 3.332; F 2.369 -2.272 3.288; F 0.690 -2.544 4.610; C 0.302 -1.434 2.532; O 0.705 -1.364 1.346; C -0.700 -0.713 3.172; C -1.465 0.262 2.544; C -2.543 0.994 3.358; F -3.742 0.785 2.817; F -2.587 0.592 4.627; F -2.303 2.304 3.348; O -1.409 0.661 1.357; H -0.891 -0.922 4.211; F -0.904 4.898 -1.844; C -1.164 3.606 -2.036; F -2.477 3.428 -1.927; F -0.801 3.294 -3.280; C -0.422 2.703 -1.037; O -0.717 1.494 -1.193; C 0.456 3.293 -0.134; C 1.195 2.575 0.799; C 2.130 3.340 1.748; F 1.782 3.103 3.012; F 3.385 2.930 1.576; F 2.095 4.656 1.550; O 1.216 1.338 0.999; H 0.567 4.364 -0.159; C -1.160 -1.244 -0.784; O -1.866 -1.996 -1.257; C 1.324 -0.474 -1.238; O 2.127 -0.761 -1.985"}}, {"species": "NH3", "name": "ammonia", "formula": "H3N", "smiles": "N", "spin": "singlet"}, {"species": "Ru(NH2)(hfac)(CO)2", "name": "amidodicarbonyl(hexafluoroacetylacetonato)ruthenium", "formula": "C7H3F6NO4Ru", "spin": "singlet", "spins_tried": ["singlet", "triplet", "quintet"], "starts_relaxed": {"by the learned potential": 46, "by DFT, until clearly higher": 11}, "in_PBE0-D3(BJ)": {"bonds_to_the_centre": [{"ligand": "NH2", "count": 1, "distances_Å": {"Ru–N": 1.918}, "bond_order": 0.91, "relaxed_force_constant_N_per_m": 312, "ligand's_intrinsic_charge_e": -0.28}, {"ligand": "hfac", "count": 1, "binds": "by 2 of its 2 possible donor atoms", "distances_Å": {"Ru–O": [2.076, 2.113]}, "sum_of_those_bonds'_orders": 0.58, "ligand's_intrinsic_charge_e": -0.57}, {"ligand": "CO", "count": 1, "distances_Å": {"Ru–C": 1.858}, "bond_order": 1.06, "relaxed_force_constant_N_per_m": 330, "ligand's_intrinsic_charge_e": 0.01}, {"ligand": "CO", "count": 1, "distances_Å": {"Ru–C": 1.819}, "bond_order": 1.22, "relaxed_force_constant_N_per_m": 340, "ligand's_intrinsic_charge_e": 0.0}], "angles_degrees": {"C–Ru–C": [89], "C–Ru–N": [92, 114], "C–Ru–O": [92, 94, 95, 175], "N–Ru–O": [84, 153], "O–Ru–O": [88]}, "centre's_charge_e": {"intrinsic": 0.84, "Bader": 1.22}, "dipole_moment_D": 1.54, "highest_filled_level_eV": -7.01, "orbital_gap_eV": 4.12, "zero_point_energy_kJ_per_mol": 294.9, "entropy_at_298_K_J_per_mol_K": 595, "strongest_harmonic_infrared_bands_[cm⁻¹,km/mol]": [[1201, 462], [1242, 476], [1282, 408], [2088, 876], [2158, 747]], "atoms_Å": "Ru 0.000 0.000 0.000; N -0.765 0.770 1.581; H -0.200 1.470 2.047; H -1.742 0.959 1.749; F 2.525 -2.523 -3.152; C 2.954 -2.628 -1.895; F 2.524 -3.789 -1.404; F 4.287 -2.660 -1.918; C 2.403 -1.463 -1.055; O 1.156 -1.445 -1.020; C 3.312 -0.597 -0.444; C 2.927 0.427 0.410; C 4.021 1.262 1.094; F 3.902 2.541 0.738; F 5.251 0.861 0.776; F 3.892 1.187 2.418; O 1.772 0.790 0.741; H 4.364 -0.765 -0.600; C -1.625 -0.740 -0.515; O -2.624 -1.181 -0.833; C -0.068 1.075 -1.466; O -0.168 1.824 -2.323"}}, {"species": "Hhfac", "name": "hexafluoroacetylacetone (enol)", "formula": "C5H2F6O2", "smiles": "O=C(/C=C(\\O)C(F)(F)F)C(F)(F)F", "spin": "singlet"}], "run_times": ["search over shapes, conformers and spins, with the learned potential OrbMol-v2, 4 runs (4 to 33 atoms): 11 to 594 s each on 4 vCPUs (AMD EPYC, Intel Xeon).", "PBE0-D3(BJ) relaxations and vibrations, in the DFT code (33 atoms): 2,138 s on 32 vCPUs (AMD EPYC).", "single points in four functionals, with PBE0's charges and bond orders, in the DFT code (33 atoms): 312 s on 32 vCPUs (AMD EPYC).", "PBE0-D3(BJ) relaxations and vibrations, in the DFT code (4 atoms): 7 s on 4 vCPUs (AMD EPYC).", "single points in four functionals, with PBE0's charges and bond orders, in the DFT code (4 atoms): 15 s on 4 vCPUs (AMD EPYC).", "PBE0-D3(BJ) relaxations and vibrations, in the DFT code (22 atoms): 2,307 s on 16 vCPUs (AMD EPYC).", "single points in four functionals, with PBE0's charges and bond orders, in the DFT code (22 atoms): 198 s on 16 vCPUs (AMD EPYC).", "PBE0-D3(BJ) relaxations and vibrations, in the DFT code (15 atoms): 81 s on 8 vCPUs (AMD EPYC).", "single points in four functionals, with PBE0's charges and bond orders, in the DFT code (15 atoms): 58 s on 8 vCPUs (AMD EPYC).", "PBE0 single points without and with spin–orbit coupling, in the DFT code (33 atoms): 63 s on 16 vCPUs (AMD EPYC).", "PBE0 single points without and with spin–orbit coupling, in the DFT code (4 atoms): 3 s on 4 vCPUs (AMD EPYC).", "PBE0 single points without and with spin–orbit coupling, in the DFT code, 2 runs (15 to 22 atoms): 8 to 42 s each on 8 vCPUs (AMD EPYC).", "search for the saddle point, with the learned potential OrbMol-v2 (37 atoms): 1,839 s on 4 vCPUs (AMD EPYC)."]}